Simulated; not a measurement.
{"formula": "CaAgAlF6", "space_group": "P-31c", "property": "spin–orbit splittings at the band edges", "method": {"name": "r²SCAN with spin–orbit coupling", "program": "dft", "known_error": "In our tests on 11 semiconductors with no atom heavier than tellurium, r²SCAN's split-off energies were typically 5% under the measured ones (in Carrier and Wei, arXiv:cond-mat/0403409), while its gaps are usually too narrow, and its spin splittings have had only one test against measurement (Sakano et al., arXiv:1205.3005)."}, "notes": ["The bands, and so the gap, were made self-consistent with spin–orbit coupling, with no atom moved.", "The crystal has an inversion, which with time reversal keeps every level twofold, so no band's spins are split.", "Coordinates of k are in the reciprocal axes of the conventional cell.", "The remaining notes are on the crystal's structure and ground state.", "r²SCAN puts Cu's and Ag's filled d levels too high, so such a compound's gap is typically 1 to 2 eV too narrow, and can close."], "values": {"r²SCAN_gap_without_the_coupling_eV": 3.55, "r²SCAN_gap_with_the_coupling_eV": 3.45, "valence_top_at": "near k = (0.33, 0.33, 0.33)", "conduction_bottom_at": "Γ", "valence_spin_splitting_meV": 0, "valence_spin_splitting_coefficient_α_eV_Å": 0, "conduction_spin_splitting_meV": 0, "conduction_spin_splitting_coefficient_α_eV_Å": 0}, "structure": {"cell": {"a": 5.589, "c": 9.226}, "sites": [["Ag", "2b", 0, 0, 0], ["Ca", "2c", "1/3", "2/3", 0.25], ["Al", "2d", "2/3", "1/3", 0.25], ["F", "12i", 0.0593, 0.4028, 0.6401]], "relaxed_in": "r²SCAN", "starting_structure": "a calculated one from the Alexandria database"}, "ground_state": {"method": "r²SCAN", "program": "dft", "energy_above_hull_meV_per_atom": 61, "magnetic_order": "none"}, "notes_on_the_results": {"notes": ["Without the coupling, neither edge is a threefold level that lies clear of the other bands, so no split-off energy is given."]}, "run_times": {"this_property": ["r²SCAN+SOC single point with band energies (18 atoms, 48 k-points, with a search for the band edges over many further k-points): 15 s on 16 vCPUs (AMD EPYC)."]}}